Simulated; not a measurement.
{"formula": "CsTlPuO4", "space_group": "Imma", "property": "refractive index and optical absorption", "method": {"name": "r²SCAN by independent particles, moved to HSE06's gap, without excitons, local fields, phonons or spin–orbit coupling", "program": "dft", "known_error": "We have no test on magnets, and in our tests on 54 other crystals with direct gaps over 1.2 eV, it missed the refractive index measured below the gap by 3% on average."}, "notes": ["Spin–orbit coupling, which is left out, splits a partly filled f shell, and may change the gap and this spectrum markedly.", "The onsets share the error of HSE06's gap. We have no test on such magnets, and in our tests on four magnetic dioxides of actinides HSE06 missed the measured gap by 0.3 eV on average.", "The remaining notes are on the crystal's structure and ground state.", "A partly filled 5f shell has several states in r²SCAN, and a calculation can end in one that is up to 0.1 eV per atom above the lowest, with another gap and another ranking of the magnetic orders.", "r²SCAN puts the filled 5f levels of plutonium too high and the empty ones too low, so the real gap may be much wider than r²SCAN's, as it was by 1.5 to 2 eV in our tests of three dioxides.", "r²SCAN can choose the wrong magnetic order, or give one to a crystal that really has none."], "caution": "Some of these results are doubtful; see the notes after them.", "structure": {"cell": {"a": 6.917, "b": 7.505, "c": 11.592}, "sites": [["Cs", "4e", 0, 0.25, 0.6212], ["Tl", "4a", 0, 0, 0], ["Pu", "4c", 0.25, 0.25, 0.25], ["O", "8h", 0, 0.0699, 0.2364], ["O", "8i", 0.2344, 0.25, 0.4112]], "relaxed_in": "r²SCAN", "starting_structure": "a calculated one from the Alexandria database"}, "values": {"refractive_index_at_long_wavelengths": 2.11, "electronic_permittivity": 4.47, "refractive_index_at_589_nm": 2.4, "refractive_index_at_589_nm_by_polarisation": {"along a": 2.94, "along b": 1.96, "along c": 2.18}, "birefringence_at_long_wavelengths": 0.421, "birefringence_at_589_nm": 0.987, "abbe_number": null, "onset_of_direct_absorption_at_1_per_μm_eV": 2.46, "onset_above_band_gap_eV": 0.07, "onset_of_direct_absorption_at_10_per_μm_eV": 2.46, "direct_absorption_at_589_nm_per_μm": 0, "efficiency_of_an_ideal_solar_cell_0.5_μm_thick_by_direct_absorption_percent": 11.8}, "ground_state": {"method": "r²SCAN", "program": "dft", "energy_above_hull_meV_per_atom": 70, "magnetic_order": "antiferromagnetic", "kind_of_order_is_decided_in_this_method": false}, "notes_on_the_results": {"notes": ["Every transition is moved up by 1.59 eV, which makes the least direct gap 2.46 eV, as in HSE06. The band gap in HSE06 is 2.38 eV, and without phonons nothing is absorbed between the two.", "The transition across r²SCAN's least direct gap is weak: its Kane energy 2|p|²/m is 0.35 eV, as a mean over polarisations (1.0 along a, 0.00 along b and 0.01 along c). That is summed over the 2 transitions within about 0.03 eV of the lowest. No transition at that point up to 3.0 eV higher has a mean Kane energy of 1 eV. But absorption is strong just above that gap, so the transition across the least direct gap doesn't describe the edge.", "Some polarisation reaches 1 per μm at 2.46 eV, and each has done so by 3.11 eV. But they don't all reach it at once until 3.60 eV. By axis, it is first reached at 2.46 eV along a, 3.10 eV along b and 3.28 eV along c.", "Up to 9 eV, the mean ε₂, smoothed by 0.1 eV, has 5 peaks, of which the lowest in energy and the most prominent are 5.7 at 2.5 eV, 0.84 at 3.8 eV, 3.1 at 5.4 eV and 4.3 at 7.7 eV.", "The mean index doesn't rise from 656 nm to 486, where it is 2.29 and 2.26, so it has no Abbe number.", "Sunlight (AM1.5G) offers 7.8 mA/cm² above the band gap of 2.38 eV, of which a film 500 nm thick on a mirror, with no reflection at its front, absorbs 6.2 by direct transitions. With only the radiative loss of a perfect absorber with that gap, a film's efficiency would be 11.8%. That is as uncertain as the absorption near the edge.", "The shift exceeds the gap that it corrects, so the strength of the absorption near the edge is uncertain. Where that absorption is strong, the index is uncertain too, even at long wavelengths. In a magnet one shift for all transitions is crude, and those within an ion's own shell, which colour many such crystals, are missing. Its magnetic order, with its orbitals, has less symmetry than the given structure, and so adds to any difference between polarisations. Domains, or warmth, would average that part out. With Tl and Pu, spin–orbit coupling could lower the edge by anything from almost nothing to about 1.2 eV, and no value from this spectrum is corrected for that. If p, d or f levels of Tl and Pu form a band edge, spin–orbit coupling mixes them, which can brighten a weak or forbidden transition, though not one that parity forbids, and can shrink the spread between polarisations. r²SCAN misplaces the f levels of Pu, so the transitions from or to them are unreliable.", "The order of its spins splits polarisations that the given structure makes alike, so the spread of the onsets is unsure, and the birefringence may owe something to that order.", "The remaining notes are on the crystal's structure and ground state.", "The ground state's moments on plutonium are the spins alone, without the orbital moments that spin–orbit coupling brings. The real moments on plutonium, and their order, may be quite different, or they may vanish.", "The magnetic order is undecided, since the lowest states are too close to rank with confidence.", "In its magnetic order, a distortion strains the crystal by up to 0.3%, which is averaged out in the structure that is given."]}, "run_times": {"this_property": ["HSE06 single point with band energies (28 atoms, 15 k-points, bands at 8 k-points, spin-polarised): 32 min on 16 vCPUs (Intel Xeon).", "HSE06 single point with band energies (28 atoms, 15 k-points, bands at 8 k-points, spin-polarised): 17 min on 32 vCPUs (Intel Xeon).", "PBEsol+U single point, 2 runs (28 atoms, 9 k-points, spin-polarised): 53 to 63 s each on 4 vCPUs (Intel Xeon).", "PBEsol+U single point (28 atoms, 9 k-points, spin-polarised): 1.9 min on 16 vCPUs (Intel Xeon).", "PBEsol+U search for the lowest filling of the orbitals (28 atoms, 9 k-points, spin-polarised, light settings): 13 min on 4 vCPUs (Intel Xeon).", "r²SCAN single point with independent-particle optics, 2 runs (28 atoms, 64 k-points, spin-polarised): 2.1 min (1 k-point for the optics, 88 empty bands) and 78 min (162 empty bands, k·p interpolation between the k-points) on 16 vCPUs (Intel Xeon).", "Together these used 41 vCPU-hours."]}}